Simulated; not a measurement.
{"formula": "GaAm2SbO7", "space_group": "Imma", "property": "magnetic ground state among collinear orders", "method": {"name": "r²SCAN", "program": "dft", "known_error": "On compounds of Ce, Yb and the actinides in our tests, it told rightly whether a magnet has a net moment or is an antiferromagnet in 29 of 41, and gave moments to 30 of 43 that have no magnetic order."}, "notes": ["The moments are spins alone, and a site's is that within a sphere whose radius is about 0.4 of its atom's shortest bond.", "A label such as Am1 counts that element's sites, in the structure's order.", "The values with spin–orbit coupling rest on a further run, with no atom moved and the spins started along c. All the others leave it out.", "Nearly all the compounds of Am from which the hull is built are copies of like elements' compounds, so a missing competing phase is likelier than usual.", "A partly filled 5f shell has several states in r²SCAN, and a calculation can end in one that is up to 0.1 eV per atom above the lowest, with another gap and another ranking of the magnetic orders. In our tests against measurement, r²SCAN bound trivalent americium too weakly, by about 0.8 eV for each Am atom, and tetravalent by 0.4. So it can make americium divalent where it really isn't.", "The moments on americium are the spins alone, without the orbital moment. In trivalent americium, the usual kind, the orbital moment cancels the spin, so americium may really have no moment.", "r²SCAN puts the filled 5f levels of americium too high and the empty ones too low, so the real gap may be much wider than r²SCAN's, as it was by 1.5 to 2 eV in our tests of three dioxides.", "The ground state's two gaps alone don't show whether spin–orbit coupling has inverted the bands."], "caution": "Some of these results are doubtful; see the notes after them.", "structure": {"cell": {"a": 7.273, "b": 7.407, "c": 10.357}, "sites": [["Ga", "4c", 0.25, 0.25, 0.25], ["Am", "4a", 0, 0, 0], ["Am", "4d", 0.25, 0.25, 0.75], ["Sb", "4b", 0, 0, 0.5], ["O", "4e", 0, 0.25, 0.169], ["O", "4e", 0, 0.25, 0.5765], ["O", "4e", 0, 0.25, 0.8739], ["O", "16j", 0.201, 0.0435, 0.3751]], "relaxed_in": "r²SCAN", "starting_structure": "a guess, made by putting other elements into another crystal's structure, with its cell estimated from like compounds, by learned potentials and a fit to DFT's volumes"}, "values": {"magnetic_order": "ferromagnetic", "kind_of_order_is_decided_in_this_method": true, "net_moment_μB_per_formula_unit": 12.0, "magnetisation_T": 1.0, "site_moments_μB": {"Am1": 5.34, "Am2": 5.33, "O1": -0.04, "O3": -0.07}, "with_spin_orbit": {"sizes_of_spin_moments_μB": {"Am": 5.16}, "net_spin_moment_μB_per_formula_unit": 11.7}, "without_it_on_the_same_k_points": {"sizes_of_spin_moments_μB": {"Am": 5.34}, "net_spin_moment_μB_per_formula_unit": 12.0}, "list_of_orders": [{"order": "parallel spins", "energy_meV_per_magnetic_atom": 0}, {"order": "spins opposed in none of the Am2–Am2 pairs at 3.64 Å, 1/4 of the Am1–Am2 pairs at 3.67 Å and half of the Am1–Am1 pairs at 3.70 Å", "energy_meV_per_magnetic_atom": 5.9}, {"order": "spins opposed in half of the Am2–Am2 pairs at 3.64 Å, 1/4 of the Am1–Am2 pairs at 3.67 Å and half of the Am1–Am1 pairs at 3.70 Å", "energy_meV_per_magnetic_atom": 9.1}, {"order": "spins opposed in all of the Am2–Am2 pairs at 3.64 Å, half of the Am1–Am2 pairs at 3.67 Å and none of the Am1–Am1 pairs at 3.70 Å", "energy_meV_per_magnetic_atom": 15.6}]}, "ground_state": {"method": "r²SCAN", "program": "dft", "energy_above_hull_meV_per_atom": 0}, "notes_on_the_results": {"notes": ["By their coarse meshes of k-points, the list's energies can be several meV off.", "This is the lowest state found from 12 collinear starts. The list's distances and energies, per Am, are from rougher runs with fewer k-points, on the structure relaxed from parallel spins. With the full k-points, and relaxed only where that promised a gain, the best other state lies 5.9 meV per Am higher. The list leaves out further states, from +9.5 up."]}}